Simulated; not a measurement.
{"formula": "CeO(SeO4)", "space_group": "C2/c", "property": "effective masses", "method": {"name": "r²SCAN without spin–orbit coupling or phonons, as the bare bands' conductivity masses, averaged over each edge's carriers at 300 K", "program": "The DFT code and BoltzTraP2 26.3.1"}, "notes": ["A carrier's mass is the harmonic mean over directions.", "The distance to the next band is the least at one k-point, among the states within 0.1 eV of the edge.", "A density-of-states mass gives the effective density of states at 300 K, and can lie under the conductivity mass where a band isn't parabolic.", "Values are capped at 50 mₑ. A heavier mass is only rough, and the interpolation's noise can make it far too light.", "Coordinates of k are in the reciprocal axes of the conventional cell.", "The remaining notes are on the crystal's structure and ground state.", "The gap in r²SCAN is typically 20 to 30% too narrow, by our tests."], "caution": "Some of these results are doubtful; see the notes after them.", "structure": {"cell": {"a": 8.484, "b": 8.064, "c": 8.107, "beta": 119.42}, "sites": [["Ce", "4a", 0, 0, 0], ["Se", "4e", 0, 0.3952, 0.25], ["O", "4e", 0, 0.9465, 0.25], ["O", "8f", -0.0118, 0.279, 0.077], ["O", "8f", 0.1805, 0.5118, 0.3334]], "relaxed_in": "r²SCAN", "starting_structure": "a calculated one from the Alexandria database"}, "values": {"electron_mass_mₑ": 36, "electron_masses_by_direction_mₑ": {"at 14° from a": 24, "along b": 35, "at 14° from the normal to the ab plane": "over 50"}, "electron_density_of_states_mass_mₑ": 24, "effective_density_of_conduction_states_at_300_K_per_cm3": 2.9e+21, "conduction_bottom_at": "zone-boundary point k = (0, 1, 0)", "distance_to_the_next_conduction_band_eV": 0.0, "hole_mass_mₑ": 1.7, "hole_masses_by_direction_mₑ": {"along c": 0.57, "normal to the bc plane": "over 50", "along b": "over 50"}, "hole_density_of_states_mass_mₑ": 10, "effective_density_of_valence_states_at_300_K_per_cm3": 8.4e+20, "valence_top_at": "zone-boundary point k = (0.5, 0.5, 0)", "distance_to_the_next_valence_band_eV": 0.59}, "ground_state": {"method": "r²SCAN", "program": "dft", "energy_above_hull_meV_per_atom": 39, "magnetic_order": "none"}, "notes_on_the_results": {"notes": ["Electrons, whose edge lies at the zone-boundary point k = (0, 1, 0): 23.9 mₑ at 14° from a, 34.6 along b and 83 at 14° from the normal to the ab plane, with a harmonic mean of 36.3. Their density-of-states mass, with all bands and valleys, is 23.5 mₑ. At the edge's own wavevector, the next band lies 0.07 eV higher. Among the states within 0.1 eV of the edge, that vertical distance falls to zero.", "The valence band comes within 0.02 eV of its top at the zone-boundary point k = (0, 1, 0) too.", "Holes, whose edge lies at the zone-boundary point k = (0.5, 0.5, 0): 0.57 mₑ along c, 86 normal to the bc plane and 250 along b, with a harmonic mean of 1.68. Their band comes within 0.02 eV of that edge at the zone-boundary point k = (0, 1, 0), where the gap counts as direct. Their density-of-states mass, with all bands and valleys, is 10.4 mₑ. At the edge's own wavevector, the next band lies 0.68 eV lower. Among the states within 0.1 eV of the edge, that vertical distance falls to about 0.59 eV.", "HSE06 puts the conduction bottom at zone-boundary point k = (0.5, 0.5, 0), so the electrons' masses may differ from these.", "The gap of these bands, 2.05 eV, is well under HSE06's with spin–orbit coupling, 3.68, so their edges may be other states than the real ones, or have other shapes.", "The conduction band may be cerium's 4f, which r²SCAN misplaces.", "The remaining notes are on the crystal's structure and ground state.", "Learned potentials relaxed some other structures of this formula and put them higher, and DFT didn't calculate them, so one may still be lower."], "on_the_method": {"known_error": "We have no test on bands as narrow as its electrons', whose masses depend strongly on the functional, and whose real carriers often hop as small polarons."}}, "run_times": {"this_property": ["r²SCAN single point with band energies, 5 runs (14 atoms, 36 k-points): from 14 s (bands at 268 k-points) to 23 s (bands at 320 k-points) on 16 vCPUs (Intel Xeon), summing to 89 s.", "r²SCAN single point with band energies (14 atoms, 36 k-points, bands at 1 k-point): 12 s on 4 vCPUs (Intel Xeon).", "BoltzTraP2, band interpolation and Boltzmann transport (14 atoms, 11 bands, 585 irreducible k-points): 7 s on 4 vCPUs (AMD EPYC).", "Together these used 25 vCPU-minutes."]}}